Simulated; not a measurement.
{"material": "amorphous Si₀.₇Ge₀.₃O₂ on GaN", "family": "amorphous insulators on GaN and silicon carbide", "design": {"channel": "GaN", "host": "Si", "guest": "Ge", "share": 0.3, "nitrogen": 0}, "what": "one cell of amorphous Si₀.₇Ge₀.₃O₂", "formula": "Ge12O80Si28", "method": "Quenched from the melt with the learned potential PET-MAD, which also gave the vibrations, and relaxed with its cell in r²SCAN (our DFT code). The gap with vibrations is from one snapshot, so its difference from the gap at rest is noisy. A gap is at Γ. It passes over one filled level for every 20 anions, and up to as many empty ones that are spread over fewer than ten atoms. The optical permittivity is from r²SCAN in VASP.", "check_against_measurements": {"summary": "Barriers for holes were compared with 18 photoemission values from three groups, mostly of simple oxides on GaN. A change of insulator within one group's values was 0.63 eV off, against 1.03 eV for predicting no change, but among the metal oxides alone it was hardly better than predicting no change. Barriers for electrons failed the same check (1.6 eV off, no better than no change), and oxynitrides, the interface's own dipole and the other properties are unchecked.", "properties": {"barrier for holes": {"bar": "missed, with an error in a change of 0.63 eV, where 0.5 was allowed and predicting no change gives 1.03", "least_change_taken_as_resolved": "0.65 eV"}}, "failed": {"barrier for electrons": "an error in a change of 1.63 eV, against a bar of 0.50 and 1.60 for predicting no change"}}, "known_limit": "Against 12 measured cases on GaN and SiC, ten of this method's conduction edges were within about 0.8 eV, as often high as low. MgO's was about 3 eV too low, and that of an oxide of Al and Ti 1.5 eV too high. So a change in the barrier for electrons between insulators was no better than predicting none.", "caveats": ["By our own rule, a cell is partly crystallised if its cations' strongest Bragg peak is over half a perfect crystal's. Glassy ones have 0.15 to 0.4 of it, and some lie between.", "The hybrid's gaps of these glasses can miss those of real films by about 2 eV either way. Silica's is 9.9 eV against a measured 8.9 (Afanas'ev and Stesmans, 2000), and MgO's barriers on GaN are 2.3 eV for holes and 0.1 for electrons, against a measured 1.2 and 2.8 (Supardan and colleagues, 2019)."], "quench_ps": 13.8, "partly_crystallised": false, "density_g_cm3": 2.613, "optical_permittivity_zz": 2.227, "gap_ev": {"r2scan": 4.986, "hse06": 6.207, "dielectric_dependent_pbe0": 9.161, "dielectric_dependent_pbe0_with_vibrations": 8.908}, "cations": {"Ge": {"anions_around": 4.0, "median_bond_angstrom": 1.746}, "Si": {"anions_around": 4.0, "median_bond_angstrom": 1.617}}, "largest_force_left_ev_angstrom": 0.018, "structure_from_learned_potential": {"lattice_angstrom": [[12.348, 0.0, 0.0], [0.0, 12.348, 0.0], [0.0, 0.0, 12.348]], "sites_fractional": [["O", 0.0072, 0.5841, 0.0186], ["O", 0.0175, 0.5207, 0.4462], ["O", 0.133, 0.4131, 0.2973], ["O", 0.7668, 0.4457, 0.2061], ["Ge", 0.2325, 0.4368, 0.9409], ["O", 0.3203, 0.4154, 0.83], ["Si", 0.2281, 0.3638, 0.5748], ["O", 0.5339, 0.9998, 0.1309], ["Ge", 0.7136, 0.2409, 0.9929], ["O", 0.2788, 0.3437, 0.0369], ["O", 0.5501, 0.4502, 0.2005], ["O", 0.4458, 0.1468, 0.3993], ["Si", 0.5837, 0.3919, 0.4679], ["O", 0.9897, 0.0413, 0.0273], ["Si", 0.8789, 0.4859, 0.7234], ["O", 0.3005, 0.1969, 0.8781], ["Si", 0.5859, 0.3015, 0.7041], ["Ge", 0.0141, 0.9803, 0.6266], ["Ge", 0.351, 0.2849, 0.7803], ["Ge", 0.4689, 0.6896, 0.6568], ["O", 0.4796, 0.8698, 0.9721], ["O", 0.9929, 0.8089, 0.3232], ["Si", 0.1074, 0.184, 0.4917], ["Si", 0.0597, 0.5192, 0.3222], ["O", 0.1692, 0.1612, 0.0378], ["Si", 0.2592, 0.9301, 0.2137], ["O", 0.2026, 0.8334, 0.2832], ["O", 0.9604, 0.5042, 0.2394], ["Ge", 0.9405, 0.8287, 0.4517], ["O", 0.6984, 0.7686, 0.9818], ["O", 0.5917, 0.1686, 0.985], ["Si", 0.8908, 0.4083, 0.1843], ["O", 0.6554, 0.5792, 0.0807], ["O", 0.0452, 0.1298, 0.2091], ["O", 0.2868, 0.3881, 0.4611], ["O", 0.1676, 0.9738, 0.1308], ["Si", 0.7699, 0.0048, 0.358], ["Si", 0.2192, 0.6081, 0.6487], ["O", 0.8347, 0.9225, 0.4404], ["O", 0.6426, 0.5119, 0.4706], ["O", 0.1163, 0.7443, 0.9338], ["O", 0.6447, 0.2903, 0.411], ["Si", 0.8074, 0.2557, 0.752], ["Si", 0.8597, 0.0398, 0.011], ["O", 0.6807, 0.7197, 0.3641], ["O", 0.9709, 0.5423, 0.6511], ["O", 0.671, 0.0762, 0.4105], ["O", 0.0135, 0.1946, 0.4018], ["O", 0.3819, 0.1585, 0.0765], ["O", 0.5565, 0.7942, 0.1679], ["O", 0.2981, 0.2475, 0.2768], ["Si", 0.0927, 0.0765, 0.1003], ["O", 0.8057, 0.1515, 0.0562], ["O", 0.6923, 0.2244, 0.6935], ["O", 0.4836, 0.2411, 0.7581], ["O", 0.4779, 0.4089, 0.3937], ["O", 0.1156, 0.3021, 0.5487], ["O", 0.0449, 0.8811, 0.5337], ["O", 0.6941, 0.5886, 0.8771], ["O", 0.1256, 0.6589, 0.5713], ["Si", 0.9526, 0.1771, 0.2878], ["Si", 0.9808, 0.4707, 0.96], ["O", 0.1216, 0.6337, 0.3033], ["O", 0.5112, 0.6675, 0.9433], ["Si", 0.6379, 0.6523, 0.9745], ["O", 0.0671, 0.7524, 0.1375], ["Ge", 0.6765, 0.7964, 0.2455], ["O", 0.8614, 0.3597, 0.6946], ["O", 0.0313, 0.9929, 0.7704], ["O", 0.0933, 0.4118, 0.9228], ["O", 0.5263, 0.5703, 0.7038], ["O", 0.3591, 0.8768, 0.1481], ["O", 0.5766, 0.1974, 0.2166], ["O", 0.2268, 0.1479, 0.4464], ["O", 0.8558, 0.0887, 0.3031], ["O", 0.9084, 0.2912, 0.2407], ["Si", 0.2191, 0.6758, 0.8931], ["Si", 0.0067, 0.6077, 0.5439], ["Si", 0.4654, 0.4895, 0.2908], ["Si", 0.4821, 0.8839, 0.1039], ["O", 0.553, 0.3553, 0.5893], ["O", 0.9177, 0.4008, 0.054], ["O", 0.7058, 0.9306, 0.272], ["Ge", 0.5872, 0.6389, 0.4317], ["Si", 0.8026, 0.8077, 0.0516], ["O", 0.2461, 0.5734, 0.9727], ["Ge", 0.5188, 0.1355, 0.1019], ["O", 0.8709, 0.9778, 0.6581], ["Ge", 0.6486, 0.5305, 0.7597], ["O", 0.9189, 0.7013, 0.5107], ["O", 0.3421, 0.4738, 0.2513], ["O", 0.8366, 0.0173, 0.8828], ["Ge", 0.5812, 0.1733, 0.3578], ["Si", 0.3203, 0.1416, 0.354], ["O", 0.1916, 0.6319, 0.7737], ["Si", 0.0253, 0.7129, 0.0217], ["O", 0.2962, 0.2812, 0.6512], ["O", 0.7836, 0.278, 0.8785], ["O", 0.7674, 0.5466, 0.686], ["O", 0.6195, 0.3966, 0.7882], ["O", 0.8035, 0.9373, 0.0687], ["O", 0.9127, 0.7717, 0.9922], ["O", 0.4871, 0.6119, 0.3343], ["Si", 0.0976, 0.7566, 0.2635], ["O", 0.5403, 0.721, 0.5382], ["O", 0.3041, 0.0289, 0.2883], ["O", 0.4835, 0.7856, 0.7619], ["Si", 0.4498, 0.7714, 0.8906], ["O", 0.91, 0.4923, 0.8514], ["Si", 0.9037, 0.0363, 0.7737], ["Ge", 0.266, 0.3777, 0.3221], ["O", 0.0729, 0.0975, 0.5806], ["O", 0.3211, 0.7557, 0.8918], ["O", 0.2145, 0.4786, 0.6341], ["Si", 0.2846, 0.2142, 0.0084], ["O", 0.8981, 0.1639, 0.7458], ["O", 0.6671, 0.3635, 0.0435], ["O", 0.7878, 0.7517, 0.1698], ["O", 0.3355, 0.6629, 0.6194], ["Si", 0.6605, 0.4586, 0.1319]]}, "structure_after_r2scan": {"lattice_angstrom": [[12.177, 0.076, -0.138], [0.076, 12.365, 0.105], [-0.138, 0.105, 12.404]], "sites_fractional": [["O", 0.0103, 0.5835, 0.0231], ["O", 0.0096, 0.5238, 0.4483], ["O", 0.1296, 0.4123, 0.3099], ["O", 0.7632, 0.4419, 0.2081], ["Ge", 0.2366, 0.436, 0.9416], ["O", 0.3212, 0.4125, 0.8307], ["Si", 0.2265, 0.3618, 0.5743], ["O", 0.5442, 0.999, 0.1191], ["Ge", 0.7091, 0.2466, 0.9905], ["O", 0.2844, 0.3414, 0.0383], ["O", 0.5428, 0.4522, 0.1921], ["O", 0.4479, 0.146, 0.3998], ["Si", 0.5855, 0.3896, 0.4661], ["O", 0.9861, 0.0432, 0.0263], ["Si", 0.8787, 0.4892, 0.7267], ["O", 0.3033, 0.1942, 0.8828], ["Si", 0.5852, 0.301, 0.7027], ["Ge", 0.0155, 0.9839, 0.6306], ["Ge", 0.3503, 0.2817, 0.7833], ["Ge", 0.4678, 0.6922, 0.6534], ["O", 0.4761, 0.8717, 0.9652], ["O", 0.0035, 0.8135, 0.3273], ["Si", 0.1092, 0.1799, 0.4931], ["Si", 0.0565, 0.5204, 0.3275], ["O", 0.1653, 0.1636, 0.0372], ["Si", 0.2626, 0.9305, 0.2134], ["O", 0.2131, 0.829, 0.2813], ["O", 0.9577, 0.5067, 0.2409], ["Ge", 0.9473, 0.832, 0.4529], ["O", 0.7001, 0.7675, 0.978], ["O", 0.5827, 0.1802, 0.984], ["Si", 0.8901, 0.4091, 0.187], ["O", 0.6562, 0.5828, 0.0829], ["O", 0.0444, 0.1308, 0.2078], ["O", 0.2952, 0.3815, 0.4661], ["O", 0.1656, 0.9742, 0.1324], ["Si", 0.7705, 0.0041, 0.3542], ["Si", 0.2169, 0.6067, 0.6483], ["O", 0.8408, 0.9264, 0.4389], ["O", 0.6429, 0.5095, 0.4693], ["O", 0.1181, 0.7407, 0.9346], ["O", 0.6487, 0.2873, 0.4137], ["Si", 0.8108, 0.2589, 0.7559], ["Si", 0.8544, 0.0401, 0.0083], ["O", 0.6802, 0.716, 0.3612], ["O", 0.9687, 0.546, 0.6533], ["O", 0.672, 0.0728, 0.4091], ["O", 0.0108, 0.1788, 0.4044], ["O", 0.3785, 0.1517, 0.0842], ["O", 0.5587, 0.7937, 0.161], ["O", 0.2934, 0.2471, 0.2792], ["Si", 0.0903, 0.0783, 0.1001], ["O", 0.7984, 0.1503, 0.0537], ["O", 0.6954, 0.2257, 0.6953], ["O", 0.4834, 0.2387, 0.7553], ["O", 0.4804, 0.4054, 0.386], ["O", 0.114, 0.3022, 0.5386], ["O", 0.0482, 0.8844, 0.5407], ["O", 0.6928, 0.5826, 0.8812], ["O", 0.1221, 0.6605, 0.57], ["Si", 0.9517, 0.1741, 0.2873], ["Si", 0.9818, 0.4718, 0.9645], ["O", 0.1234, 0.632, 0.309], ["O", 0.5105, 0.6697, 0.9392], ["Si", 0.6385, 0.6523, 0.9734], ["O", 0.0712, 0.7505, 0.1401], ["Ge", 0.6785, 0.7943, 0.2429], ["O", 0.8636, 0.3633, 0.6988], ["O", 0.0314, 0.9883, 0.7748], ["O", 0.095, 0.412, 0.928], ["O", 0.5223, 0.5716, 0.7049], ["O", 0.3627, 0.8846, 0.1438], ["O", 0.5771, 0.196, 0.217], ["O", 0.229, 0.1429, 0.4483], ["O", 0.8514, 0.0889, 0.2943], ["O", 0.911, 0.2926, 0.2451], ["Si", 0.2201, 0.6728, 0.8894], ["Si", 0.0018, 0.6097, 0.5448], ["Si", 0.4621, 0.4893, 0.2853], ["Si", 0.4847, 0.8864, 0.0961], ["O", 0.5517, 0.3543, 0.5865], ["O", 0.9174, 0.4029, 0.0577], ["O", 0.7057, 0.9274, 0.2717], ["Ge", 0.5854, 0.6368, 0.4285], ["Si", 0.8037, 0.8077, 0.0506], ["O", 0.254, 0.5718, 0.9709], ["Ge", 0.5197, 0.1355, 0.1019], ["O", 0.8702, 0.9906, 0.6563], ["Ge", 0.6459, 0.5291, 0.7626], ["O", 0.9152, 0.7068, 0.5105], ["O", 0.335, 0.4729, 0.2515], ["O", 0.832, 0.0184, 0.8801], ["Ge", 0.5828, 0.1738, 0.3583], ["Si", 0.3202, 0.1395, 0.3548], ["O", 0.1878, 0.6251, 0.7731], ["Si", 0.0291, 0.7118, 0.0241], ["O", 0.2864, 0.2766, 0.6577], ["O", 0.7841, 0.2824, 0.8802], ["O", 0.7636, 0.5488, 0.6888], ["O", 0.6158, 0.3951, 0.7871], ["O", 0.8004, 0.9369, 0.0661], ["O", 0.9153, 0.7734, 0.9931], ["O", 0.4841, 0.6102, 0.3298], ["Si", 0.1043, 0.7556, 0.2658], ["O", 0.5366, 0.718, 0.5329], ["O", 0.3053, 0.0276, 0.2898], ["O", 0.4851, 0.7886, 0.7561], ["Si", 0.4492, 0.7743, 0.8832], ["O", 0.9104, 0.4958, 0.8545], ["Si", 0.9047, 0.0391, 0.7756], ["Ge", 0.2662, 0.3762, 0.328], ["O", 0.0824, 0.0989, 0.5907], ["O", 0.3195, 0.7553, 0.8797], ["O", 0.2132, 0.4781, 0.629], ["Si", 0.2838, 0.2124, 0.0112], ["O", 0.9056, 0.1685, 0.7551], ["O", 0.6663, 0.3701, 0.0391], ["O", 0.7917, 0.7517, 0.1694], ["O", 0.3316, 0.6651, 0.6203], ["Si", 0.6572, 0.4603, 0.1302]]}, "run_times": ["r²SCAN and HSE06 on the channel's crystal in our DFT code (4 atoms): 11 s on 16 vCPUs (Intel Xeon).", "melt, quench and vibrations of the glass with PET-MAD, 6 runs (120 atoms): 1,180 to 2,224 s each on 4 vCPUs (AMD EPYC, Intel Xeon).", "r²SCAN relaxation of the glass in our DFT code, 6 runs (120 atoms): 95 to 246 s each on 16 vCPUs (AMD EPYC, Intel Xeon).", "levels of the glass in our DFT code, once with HSE06 and twice with dielectric-dependent PBE0, 6 runs (120 atoms): 286 to 622 s each on 16 vCPUs (AMD EPYC).", "melt and quench of the insulator on the channel with PET-MAD, 10 runs (297 atoms): 707 to 2,420 s each on 16 vCPUs (AMD EPYC, Intel Xeon).", "r²SCAN relaxation of the stack in our DFT code, 10 runs (387 atoms): 380 to 1,516 s each on 16 vCPUs (AMD EPYC, Intel Xeon)."]}